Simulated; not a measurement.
{"formula": "BaSrHfSnO6", "space_group": "F-43m", "property": "phonon spectrum", "method": {"name": "harmonic phonons by finite displacements in r²SCAN", "program": "Our DFT code for the forces and phonopy 4.13 for the interpolation, with our own scripts for the force constants and sums", "known_error": "In our tests of r²SCAN, 11 of 136 crystals with a measured structure had an imaginary mode, and in 7 crystals whose lowest mode was at 20i to 73i cm⁻¹, VASP's lay within 9 cm⁻¹ of it."}, "notes": ["The force constants are from frozen waves at 8 distinct wavevectors, on a superlattice that is at least 23 Å across.", "The LO–TO splitting is from Born charges and ε∞ found by perturbation theory in our DFT code with r²SCAN.", "The zone's boundary is listed only where a wave doubles the cell.", "The dispersion's lines are in the reciprocal axes of the conventional cell, and run from Γ up to the wave that doubles the primitive cell. At ζ = 0 the longitudinal modes have their shift for that direction.", "A negative frequency is an imaginary one.", "The values leave out spin–orbit coupling.", "The remaining notes are on the crystal's structure and ground state.", "The gap in r²SCAN is typically 20 to 30% too narrow, by our tests."], "caution": "Some of these results are doubtful; see the notes after them.", "structure": {"cell": {"a": 8.242}, "sites": [["Ba", "4a", 0, 0, 0], ["Sr", "4b", 0.5, 0.5, 0.5], ["Hf", "4c", 0.25, 0.25, 0.25], ["Sn", "4d", 0.75, 0.75, 0.75], ["O", "24g", -0.0008, 0.25, 0.25]], "relaxed_in": "r²SCAN", "starting_structure": "a calculated one from the Materials Project"}, "values": {"has_imaginary_modes": true, "most_imaginary_frequency_cm-1": -106, "most_imaginary_at": "Γ", "highest_frequency_cm-1": 816, "optical_frequencies_at_gamma_cm-1": [-106, -106, -106, 68, 68, 68, 124, 124, 124, 223, 223, 223, 229, 229, 229, 275, 275, 275, 379, 379, 379, 585, 585, 617, 617, 617, 816], "frequencies_at_zone_boundary_cm-1": {"X": [-77, 59, 59, 83, 95, 95, 109, 109, 133, 148, 194, 194, 206, 237, 237, 263, 272, 272, 291, 291, 334, 334, 402, 434, 589, 606, 612, 612, 746, 793], "L": [61, 61, 82, 82, 84, 86, 108, 125, 125, 143, 143, 179, 196, 215, 215, 215, 261, 261, 325, 325, 334, 334, 390, 427, 542, 542, 644, 644, 763, 804]}, "dispersion_cm-1": {"(ζ, 0, 0)": {"ζ = 0": [-106, -106, -106, 0, 0, 0, 68, 68, 99, 124, 124, 137, 223, 223, 229, 229, 229, 256, 275, 275, 372, 379, 379, 413, 585, 585, 617, 617, 737, 816], "ζ = 1/2": [-92, 50, 50, 76, 76, 92, 106, 106, 112, 119, 119, 161, 212, 230, 230, 247, 251, 251, 279, 279, 363, 363, 388, 422, 587, 588, 614, 614, 743, 808], "ζ = 1": [-77, 59, 59, 83, 95, 95, 109, 109, 133, 148, 194, 194, 206, 237, 237, 263, 272, 272, 291, 291, 334, 334, 402, 434, 589, 606, 612, 612, 746, 793]}, "(ζ, ζ, 0)": {"ζ = 0": [-106, -106, -106, 0, 0, 0, 68, 68, 99, 124, 124, 137, 223, 223, 229, 229, 229, 256, 275, 275, 372, 379, 379, 413, 585, 585, 617, 617, 737, 816], "ζ = 1/2": [60, 62, 65, 78, 91, 96, 107, 119, 124, 137, 150, 165, 201, 211, 225, 247, 264, 275, 294, 295, 342, 351, 394, 426, 541, 591, 612, 644, 758, 802], "ζ = 1": [-77, 59, 59, 83, 95, 95, 109, 109, 133, 148, 194, 194, 206, 237, 237, 263, 272, 272, 291, 291, 334, 334, 402, 434, 589, 606, 612, 612, 746, 793]}, "(ζ, ζ, ζ)": {"ζ = 0": [-106, -106, -106, 0, 0, 0, 68, 68, 99, 124, 124, 137, 223, 223, 229, 229, 229, 256, 275, 275, 372, 379, 379, 413, 585, 585, 617, 617, 737, 816], "ζ = 1/4": [-58, 25, 25, 62, 62, 79, 79, 90, 102, 128, 128, 131, 216, 221, 221, 244, 256, 256, 279, 279, 367, 367, 381, 421, 560, 560, 634, 634, 749, 812], "ζ = 1/2": [61, 61, 82, 82, 84, 86, 108, 125, 125, 143, 143, 179, 196, 215, 215, 215, 261, 261, 325, 325, 334, 334, 390, 427, 542, 542, 644, 644, 763, 804]}}, "density_of_states": {"bin_width_cm-1": 50, "percent_of_modes": [1, 18, 13, 7, 12, 11, 7, 5, 4, 0, 1, 5, 7, 0, 1, 4, 2], "percent_imaginary": 1.9}, "mean_frequency_cm-1": null, "zero_point_energy_meV_per_atom": null, "vibrational_entropy_J_per_K_mol_atoms": null, "isochoric_heat_capacity_J_per_K_mol_atoms": null}, "ground_state": {"method": "r²SCAN", "program": "our DFT code", "energy_above_hull_meV_per_atom": 19, "magnetic_order": "none"}, "notes_on_the_results": {"notes": ["There are imaginary modes at 4 of the 8 wavevectors that were calculated. The lowest calculated mode is 106i cm⁻¹ at Γ. It has 100% of its kinetic energy on O. O moves furthest. So the crystal would distort at 0 K, unless zero-point motion prevents it. Heat can make such a structure stable, which harmonic phonons can't show.", "The optical frequencies at Γ are without the shift of the longitudinal modes, which takes none above the highest.", "The sums over the modes don't count as values, since they need every mode to be real. With every imaginary mode, which is 1.9% of all, taken as a real one of the same size, the sums over the zone give a mean frequency of 291 cm⁻¹, a zero-point energy of 54.1 meV per atom, and at 298 K an entropy of 26.4 and a heat capacity of 20.5 J/(K·mol of atoms). The lowest gap in the spectrum runs from 402 to 413 cm⁻¹."]}, "run_times": {"this_property": ["Our DFT code, r²SCAN single point, 20 runs: from 7 s (10 atoms, 4×4×4 k-mesh) to 25 s (20 atoms, 32 k-points) on 4 vCPUs (AMD EPYC), summing to 6.2 min.", "Our DFT code, r²SCAN single point, 44 runs (40 atoms, 16 k-points): 12 to 23 s each on 16 vCPUs (AMD EPYC), summing to 11 min.", "Our DFT code, r²SCAN DFPT permittivity and Born charges with their ground state (10 atoms, 4×4×4 k-mesh, further k-points of its own for the field's response): 14 s on 4 vCPUs (AMD EPYC).", "phonopy, phonon spectrum and thermal properties from given force constants (10 atoms): 3 s on 4 vCPUs (AMD EPYC).", "phonopy, phonon density of states from given force constants (10 atoms): 3 s on 4 vCPUs (AMD EPYC).", "phonopy, phonon dispersion from given force constants (10 atoms): 2 s on 4 vCPUs (AMD EPYC).", "Together these used 3.4 vCPU-hours."]}}